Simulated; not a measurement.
{"material": "amorphous SiO₂/largely crystalline HfO₂ with an oxide layer of 75% Ce and 25% Sc", "family": "dipole layers between amorphous silica and largely crystalline hafnia", "design": {"dopant": "Ce", "codopant": "Sc", "share": 25}, "added_cations_1e14_per_cm2": {"Ce": 5.44, "Sc": 1.81}, "method": "Learned potentials made this structure. NEP89 quenched the two films, and PET-MAD relaxed them, and then, with every mass set to 25 u, melted the middle of the stack at 5000 K, held it at 3200 K for 4.5 ps, cooled it to 1400 K in 9 ps and then to 100 K, and relaxed it. r²SCAN at 500 eV (PAW, Γ point, dipole correction) then relaxed it for up to 12 steps, towards 0.12 eV/Å. Atoms tagged 0 stayed where the potentials put them, and those tagged 2 moved as one body. The undoped stacks' and crystalline oxides' values were calculated beforehand in the DFT code, with the same PAW files. A threshold shift is the vacuum step of a blank, which is the same stack with a layer of HfO₂, less this stack's.", "check_against_measurements": "This method missed its check: for six elements, differences between mean shifts were 0.32 V off, where 0.25 was allowed and predicting no change gives 0.44. That supports a large change's direction, and not its size. The other quantities are unchecked. No measured shift was compared for Ce. Measured with Sc alone, in other stacks: −0.05 V for a whole film of its oxide, with fixed charge taken out (Adachi et al., ECS Transactions 11(4), 157, 2007).", "limits": "There is no silicon channel, gate metal or fixed charge, and the layer was put at the interface by hand. The potentials have no explicit long-range electrostatics. PET-MAD's energies favour large dipoles more than r²SCAN's do, so it probably exaggerates differences between layers. The slab's free faces can set its gap. The melt's height is fixed by an assumed volume for each oxide, which the added thickness mostly repeats.", "note": "This is one small glass. Its step scatters from glass to glass by 0.6 to 1.2 V, depending on the layer, so only the mean of many is a prediction. A state's shares are as the DFT code divides it among the atoms, and another division would give other shares.", "zero_of_the_shifts": "The blank only adds HfO₂ to HfO₂, which should shift nothing, yet its vacuum step lies 0.26 ± 0.05 V from that of the stack with no layer, for an unknown cause. So the zero of these shifts is unsure by about that much, and those from the blank were mostly more negative than the measured ones.", "threshold_shift_of_all_cells_V": {"mean": -0.376, "standard_error": 0.057, "cells": 125, "mean_from_the_stack_with_no_layer": -0.111}, "r2SCAN": {"vacuum_step_hafnia_less_silica_eV": -0.937, "slab_gap_eV": 1.304, "highest_filled_state_shares": {"Si": 0.0, "O": 0.94, "Hf": 0.06, "Ce": 0.0, "Sc": 0.0}, "lowest_empty_state_shares": {"Si": 0.0, "O": 0.03, "Hf": 0.0, "Ce": 0.97, "Sc": 0.0}, "threshold_shift_V": -0.224, "largest_force_left_eV_per_angstrom": 0.12, "dopants": {"Ce": {"effective_coordination_number": 5.46, "oxygen_bond_angstrom": 2.26, "share_of_its_oxygens_on_Si": 0.54, "share_of_its_oxygens_on_Hf": 0.43}, "Sc": {"effective_coordination_number": 4.23, "oxygen_bond_angstrom": 2.039, "share_of_its_oxygens_on_Si": 0.22, "share_of_its_oxygens_on_Hf": 0.89}}, "Si_O_Si_bridges": 40, "oxygens_on_one_Si": 16, "O_O_bonds": 0}, "structure_from_the_learned_potentials": {"cell_angstrom": [10.5, 10.5, 30.0], "elements": "Si Si O O Si O Si O Si Si O O O O O O Si O O Si O O Si O O O O O Si O O O O Si O O Si Si O O Si O Si Si O O Si Si O O O O O O Si O O O O O O O Si O O Si O Si Si O O Si O O O O O O Hf O Hf O O O Hf O O O O O O O Hf O O Hf O O O Hf O Hf Hf Hf Hf O Hf O Hf Hf O Hf O O O O O Hf O O Hf Hf O O Hf Hf O O O O O O O O O Hf Hf O O O Hf O Hf Hf Ce Ce Sc Ce O O O O O O Ce O Ce O O O Sc O O O O O Ce", "tags": "01010000111000011101111001001111111001100001110001010110001110011110111022211112211121111122122211112122122121122121211221212111121112221121111211111111111111111111111", "positions_angstrom": [[4.026, 0.804, 6.43], [9.285, 5.421, 10.96], [7.85, 9.579, 5.584], [7.873, 5.299, 10.223], [6.425, 9.243, 6.342], [7.815, 1.216, 8.798], [9.622, 6.257, 6.259], [5.628, 2.714, 9.078], [5.007, 7.41, 11.193], [0.915, 1.74, 11.264], [1.868, 8.108, 11.674], [0.784, 2.546, 5.739], [5.471, 4.987, 5.79], [0.204, 5.222, 5.559], [9.85, 6.064, 7.878], [6.32, 7.43, 10.206], [6.641, 1.77, 9.89], [2.462, 9.801, 9.686], [6.724, 6.075, 7.851], [6.675, 6.049, 9.453], [10.247, 4.539, 9.998], [3.963, 3.518, 10.873], [10.488, 3.709, 13.235], [9.876, 7.841, 5.912], [8.093, 5.905, 5.75], [4.713, 8.913, 11.657], [2.8, 4.302, 5.678], [1.184, 4.244, 7.752], [0.999, 6.533, 17.107], [5.84, 0.489, 10.516], [1.449, 6.308, 9.551], [1.731, 1.784, 9.821], [3.77, 8.425, 14.439], [4.588, 3.888, 9.434], [5.506, 5.099, 9.98], [3.598, 0.368, 7.964], [8.024, 10.09, 8.708], [2.273, 6.675, 10.918], [5.1, 6.385, 12.459], [4.524, 2.376, 6.274], [1.084, 0.961, 6.042], [5.212, 10.276, 5.958], [9.383, 9.387, 6.154], [9.372, 8.65, 10.968], [2.218, 5.717, 12.208], [6.644, 10.132, 12.909], [1.238, 4.073, 6.14], [2.177, 0.593, 8.752], [4.113, 4.438, 7.931], [9.467, 9.288, 12.452], [6.049, 7.687, 5.943], [2.301, 1.893, 15.618], [2.629, 0.649, 5.562], [8.16, 9.366, 10.163], [9.915, 9.166, 14.079], [6.734, 9.429, 7.944], [9.28, 9.691, 7.759], [1.032, 0.646, 7.63], [7.138, 2.58, 11.222], [1.15, 3.009, 12.298], [3.731, 6.963, 10.297], [10.432, 10.447, 5.461], [4.257, 4.004, 6.374], [9.673, 2.455, 13.891], [1.362, 7.944, 17.959], [1.533, 9.489, 10.94], [0.134, 9.244, 10.182], [0.467, 5.274, 8.772], [5.353, 10.36, 11.957], [7.056, 9.858, 16.316], [4.231, 0.742, 12.732], [6.55, 6.152, 6.257], [5.42, 9.784, 23.727], [7.885, 8.365, 22.384], [2.87, 9.908, 23.84], [7.149, 8.233, 18.358], [4.178, 9.793, 20.06], [0.083, 1.121, 21.779], [8.985, 5.834, 15.036], [10.393, 9.935, 23.883], [9.721, 1.361, 23.53], [9.485, 4.733, 12.402], [0.114, 8.31, 21.792], [7.375, 6.563, 16.203], [9.488, 4.698, 23.398], [5.806, 3.028, 16.566], [4.494, 8.702, 17.758], [4.642, 0.161, 15.554], [8.43, 4.067, 16.335], [0.142, 4.802, 21.765], [2.981, 6.565, 23.768], [7.909, 4.513, 22.214], [5.032, 1.188, 19.726], [0.485, 3.024, 23.677], [8.354, 6.39, 23.858], [6.641, 9.969, 22.157], [1.224, 5.095, 17.921], [1.349, 10.026, 20.048], [5.311, 4.943, 21.757], [6.136, 4.872, 15.718], [5.449, 1.309, 21.922], [5.447, 8.141, 19.604], [4.124, 8.247, 23.279], [1.814, 3.02, 22.151], [7.74, 10.272, 18.234], [2.637, 8.274, 21.864], [1.526, 9.971, 22.234], [8.817, 4.389, 18.958], [4.176, 1.061, 23.531], [10.48, 1.234, 19.48], [1.31, 6.52, 20.191], [9.546, 8.04, 23.435], [0.294, 6.45, 23.739], [0.374, 1.993, 17.662], [2.715, 4.812, 21.924], [9.411, 6.781, 19.589], [5.702, 1.751, 24.539], [5.132, 4.936, 19.703], [9.626, 9.786, 18.827], [8.572, 2.97, 24.239], [6.85, 6.339, 22.341], [0.136, 4.88, 19.661], [7.96, 0.88, 22.809], [6.387, 4.99, 18.018], [4.244, 4.948, 23.433], [7.976, 6.322, 18.228], [3.684, 3.77, 18.896], [4.75, 6.333, 15.804], [4.189, 6.65, 19.514], [3.401, 3.025, 23.602], [9.845, 6.499, 16.915], [5.453, 8.207, 21.684], [1.533, 0.307, 11.938], [5.473, 6.777, 23.715], [2.654, 1.156, 22.01], [1.608, 6.475, 22.17], [7.399, 3.026, 18.185], [8.565, 1.607, 19.332], [5.933, 4.304, 24.219], [6.105, 2.999, 19.798], [6.307, 1.256, 15.72], [6.676, 10.153, 20.115], [0.24, 8.233, 19.638], [6.762, 2.818, 23.3], [2.836, 0.1, 14.268], [8.292, 1.042, 12.753], [9.685, 2.513, 15.952], [5.652, 4.032, 12.44], [7.287, 5.08, 14.067], [6.771, 2.149, 14.02], [8.183, 1.538, 16.816], [9.485, 7.036, 11.066], [1.008, 2.998, 20.114], [9.094, 10.47, 14.585], [3.214, 6.337, 14.115], [6.125, 1.072, 18.09], [5.504, 8.435, 15.881], [0.189, 4.572, 14.605], [1.838, 6.5, 15.753], [6.764, 6.43, 20.176], [2.932, 9.646, 18.57], [4.631, 4.32, 14.213], [9.445, 7.65, 14.412], [9.835, 1.503, 11.192], [0.99, 9.43, 14.369], [3.338, 1.106, 18.497], [2.574, 2.912, 17.388]]}, "structure_after_r2SCAN": {"cell_angstrom": [10.5, 10.5, 30.0], "elements": "Si Si O O Si O Si O Si Si O O O O O O Si O O Si O O Si O O O O O Si O O O O Si O O Si Si O O Si O Si Si O O Si Si O O O O O O Si O O O O O O O Si O O Si O Si Si O O Si O O O O O O Hf O Hf O O O Hf O O O O O O O Hf O O Hf O O O Hf O Hf Hf Hf Hf O Hf O Hf Hf O Hf O O O O O Hf O O Hf Hf O O Hf Hf O O O O O O O O O Hf Hf O O O Hf O Hf Hf Ce Ce Sc Ce O O O O O O Ce O Ce O O O Sc O O O O O Ce", "tags": "01010000111000011101111001001111111001100001110001010110001110011110111022211112211121111122122211112122122121122121211221212111121112221121111211111111111111111111111", "positions_angstrom": [[4.026, 0.804, 6.43], [9.286, 5.412, 10.944], [7.85, 9.579, 5.584], [7.906, 5.265, 10.17], [6.425, 9.243, 6.342], [7.815, 1.216, 8.798], [9.622, 6.257, 6.259], [5.628, 2.714, 9.078], [4.978, 7.438, 11.102], [0.824, 1.675, 11.21], [1.907, 8.066, 11.632], [0.784, 2.546, 5.739], [5.471, 4.987, 5.79], [0.204, 5.222, 5.559], [9.85, 6.064, 7.878], [6.341, 7.398, 10.195], [6.699, 1.832, 9.876], [2.451, 9.786, 9.662], [6.724, 6.075, 7.851], [6.69, 6.018, 9.445], [10.296, 4.541, 10.031], [3.886, 3.521, 10.799], [10.363, 3.612, 13.187], [9.876, 7.841, 5.912], [8.093, 5.905, 5.75], [4.664, 8.971, 11.428], [2.8, 4.302, 5.678], [1.184, 4.244, 7.752], [0.817, 6.518, 16.826], [6.022, 0.571, 10.682], [1.431, 6.368, 9.456], [1.71, 1.764, 9.824], [3.668, 8.501, 14.22], [4.58, 3.889, 9.407], [5.526, 5.064, 9.988], [3.598, 0.368, 7.964], [8.024, 10.09, 8.708], [2.278, 6.655, 10.807], [5.008, 6.49, 12.415], [4.524, 2.376, 6.274], [1.084, 0.961, 6.042], [5.212, 10.276, 5.958], [9.383, 9.387, 6.154], [9.356, 8.616, 10.91], [2.158, 5.639, 12.039], [6.412, 10.048, 13.07], [1.238, 4.073, 6.14], [2.177, 0.593, 8.752], [4.113, 4.438, 7.931], [9.411, 9.285, 12.371], [6.049, 7.687, 5.943], [2.003, 1.964, 15.311], [2.629, 0.649, 5.562], [8.14, 9.359, 10.153], [9.784, 9.13, 14.003], [6.734, 9.429, 7.944], [9.28, 9.691, 7.759], [1.032, 0.646, 7.63], [7.237, 2.7, 11.137], [1.036, 2.919, 12.282], [3.734, 6.94, 10.181], [10.432, 10.447, 5.461], [4.257, 4.004, 6.374], [9.397, 2.405, 13.675], [1.121, 7.955, 17.634], [1.512, 9.429, 10.887], [0.136, 9.136, 10.113], [0.467, 5.274, 8.772], [5.261, 10.353, 11.964], [6.816, 9.969, 16.083], [4.07, 0.746, 12.574], [6.55, 6.152, 6.257], [5.139, 9.86, 23.396], [7.605, 8.441, 22.054], [2.59, 9.984, 23.51], [6.858, 8.237, 17.952], [4.0, 10.003, 19.695], [-0.194, 1.198, 21.435], [8.802, 5.776, 14.81], [10.113, 10.011, 23.553], [9.441, 1.437, 23.2], [9.475, 4.796, 12.43], [-0.168, 8.37, 21.454], [7.204, 6.572, 15.903], [9.208, 4.774, 23.067], [5.516, 3.058, 16.348], [4.248, 8.721, 17.462], [4.367, 0.247, 15.43], [8.107, 4.096, 16.073], [-0.128, 4.867, 21.433], [2.701, 6.641, 23.437], [7.629, 4.589, 21.883], [4.567, 1.551, 19.412], [0.205, 3.1, 23.346], [8.074, 6.467, 23.528], [6.361, 10.045, 21.827], [1.117, 5.104, 17.67], [1.096, 10.07, 19.735], [5.041, 5.014, 21.44], [5.939, 4.876, 15.511], [5.169, 1.385, 21.591], [5.218, 8.227, 19.284], [3.844, 8.323, 22.948], [1.534, 3.096, 21.821], [7.478, 10.333, 18.022], [2.357, 8.35, 21.534], [1.246, 10.047, 21.903], [8.59, 4.436, 18.666], [3.896, 1.137, 23.2], [10.243, 1.257, 19.201], [1.051, 6.588, 19.856], [9.266, 8.116, 23.105], [0.014, 6.526, 23.409], [0.109, 2.082, 17.371], [2.435, 4.888, 21.593], [9.147, 6.851, 19.301], [5.422, 1.827, 24.208], [4.872, 4.975, 19.424], [9.409, 9.849, 18.449], [8.292, 3.046, 23.909], [6.57, 6.415, 22.01], [-0.105, 4.942, 19.361], [7.68, 0.957, 22.479], [6.131, 5.025, 17.744], [3.964, 5.024, 23.102], [7.723, 6.354, 17.96], [3.591, 3.416, 18.941], [4.574, 6.374, 15.621], [3.962, 6.676, 19.186], [3.12, 3.101, 23.271], [9.663, 6.41, 16.678], [5.135, 8.272, 21.353], [1.419, 0.235, 11.891], [5.193, 6.853, 23.384], [2.374, 1.232, 21.679], [1.328, 6.551, 21.839], [7.169, 3.065, 17.987], [8.339, 1.624, 19.094], [5.652, 4.38, 23.888], [5.998, 3.102, 19.633], [6.034, 1.313, 15.496], [6.592, 9.97, 19.835], [-0.021, 8.288, 19.298], [6.482, 2.894, 22.969], [2.662, 0.075, 14.121], [8.132, 0.929, 12.593], [9.407, 2.538, 15.729], [5.608, 3.97, 12.358], [7.087, 5.048, 13.807], [6.52, 2.186, 13.763], [7.883, 1.6, 16.6], [9.458, 7.017, 11.052], [0.751, 3.059, 19.777], [8.962, 10.447, 14.468], [3.121, 6.383, 13.904], [5.822, 1.147, 17.944], [5.402, 8.452, 15.657], [0.001, 4.336, 14.647], [1.608, 6.457, 15.446], [6.517, 6.49, 19.86], [2.705, 9.677, 18.276], [4.455, 4.34, 14.057], [9.282, 7.612, 14.252], [9.755, 1.42, 11.088], [0.848, 9.355, 14.331], [2.888, 1.129, 18.057], [2.229, 2.919, 17.085]]}, "run_times": ["melt and quench of 2 cells with the learned potential PET-MAD, 64 runs (167 atoms): 2,553 to 7,236 s each on 4 vCPUs (AMD EPYC, Intel Xeon).", "r²SCAN relaxation, 128 runs (167 atoms): 514 to 8,829 s each on 16 vCPUs (AMD EPYC, Intel Xeon).", "HSE06 single point, 4 runs (167 atoms): 463 to 1,348 s each on 16 vCPUs (AMD EPYC, Intel Xeon)."]}